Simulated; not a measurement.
{"formula": "Cu2TiAl", "space_group": "Fm-3m", "property": "optical response and colour of a metal", "method": {"name": "r²SCAN", "program": "dft", "known_error": "In our tests on 21 metals, its reflectance near 633 nm missed the measured one by 4 percentage points in the median, but by 19 to 28 in copper, TiN and AuAl₂, and in an earlier test by 38 in VN."}, "notes": ["The spectrum is that of independent particles, without local fields or spin–orbit coupling. The free electrons' damping isn't calculated, but taken as 0.1 eV. The transitions between bands are smeared by 0.1 eV, and their lifetimes, which would smooth peaks and dips, are left out.", "A reflectance is a flat surface's at normal incidence, and the colour is that of its mirror reflection in daylight. They and ε are means over polarisations. The film is free-standing and has that mean ε, and the sunlight is AM1.5G. The sphere is far smaller than the wavelength, and a value for a range is a mean over photon energy. The dip is the lowest clear local minimum from 390 to 750 nm, and its place is only rough.", "r²SCAN puts the filled d bands of Cu too high, so any transitions from them begin too low, in a true metal by some tenths of an eV.", "The lowest plasmon is taken as the first energy at which ε₁ rises through zero with an ε₂ under 2, or under 5 if that zero is sharp. The strongest peak of energy loss can lie far higher. Over 8 eV ε₁ often grazes zero, so the plasmon can be many eV wide, and another zero could have counted. Its energy hasn't been tested against measurement."], "structure": {"cell": {"a": 5.98}, "sites": [["Cu", "8c", 0.25, 0.25, 0.25], ["Ti", "4a", 0, 0, 0], ["Al", "4b", 0.5, 0.5, 0.5]], "relaxed_in": "r²SCAN", "starting_structure": "a measured one from the Crystallography Open Database"}, "values": {"unscreened_plasma_energy_of_free_electrons_eV": 4.84, "lowest_plasmon_eV": 15.44, "interband_onset_eV": 0.33, "reflectance_percent": {"450 nm": 35, "550 nm": 37, "633 nm": 45, "650 nm": 46}, "permittivity_at_633_nm": {"ε1": 0.44, "ε2": 13}, "dip_in_reflectance": {"wavelength_nm": 440, "reflectance_percent": 35}, "interband_ε2": {"0.5 eV": 4.3, "0.75 eV": 13, "1 eV": 19, "1.25 eV": 22, "1.5 eV": 21, "2 eV": 12, "3 eV": 10, "5 eV": 15}, "colour_CIELAB": {"L*": 68, "a*": 6, "b*": 4, "C*": 7}, "sunlight_absorbed_by_an_opaque_piece_percent": 51, "daylight_through_a_10_nm_film_percent": 40, "absorption_of_a_small_sphere_in_water_um2_per_um3": {"400 to 700 nm": 16, "700 to 1350 nm": 6.7}, "mean_interband_ε2_from_800_to_2500_nm": 17}, "ground_state": {"method": "r²SCAN", "program": "dft", "energy_above_hull_meV_per_atom": 0, "magnetic_order": "none"}, "notes_on_the_results": {"notes": ["The mean ε₁ first rises through zero at 0.92 eV, but with an ε₂ of 20 that is too damped to count as a plasmon. The lowest zero that is sharp, or has little loss, is the plasmon at 15.44 eV.", "Up to 8 eV, the mean ε₂ of the transitions between bands has local peaks of 23 at 1.3 eV and 19 at 3.9 eV. It first reaches 1 at 0.33 eV. A clear window, in which it stays under 1 just above the plasmon, is looked for only where the plasmon lies under 5 eV.", "Between 0.5 and 5 eV, a small sphere of it in water absorbs with its most prominent peak at 2.16 eV, where its cross-section for each volume is 18 μm² per μm³ and ε is 1.7 + 10i. By 5 eV that cross-section has risen further, to 33. The sphere's plasmon needs ε₁ near −3.5 and a small ε₂."]}, "run_times": {"this_property": ["r²SCAN single point with independent-particle optics (4 atoms, 10×10×10 k-mesh, 23 empty bands): 39 s on 4 vCPUs (AMD EPYC)."]}}